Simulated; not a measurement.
{"formula": "CdZnSe2", "space_group": "Cm", "property": "electric field gradients and quadrupole couplings", "method": {"name": "r²SCAN+rVV10", "program": "dft", "known_error": "In our tests on 74 crystals, 83 quadrupole couplings of various elements lay typically 10% from the measured ones, and within 25% four times in five, though small ones can be far off."}, "notes": ["The gradients are for atoms at rest. Vzz is the tensor's principal value of largest size. A coupling is the size of eQVzz/h, for the isotope's tabulated quadrupole moment Q (Stone, IAEA, INDC(NDS)-0833, 2021). A site's number counts its element's sites in the structure's order.", "The remaining notes are on the crystal's structure and ground state.", "The gap in r²SCAN+rVV10 is typically 20 to 30% too narrow, by our tests."], "caution": "Some of these results are doubtful; see the notes after them.", "structure": {"cell": {"a": 13.726, "b": 4.123, "c": 7.23, "beta": 99.62}, "sites": [["Cd", "2a", 0, 0, 0], ["Cd", "2a", 0.2438, 0, 0.7335], ["Zn", "2a", 0.4926, 0, 0.484], ["Zn", "2a", 0.7485, 0, 0.2447], ["Se", "2a", 0.1949, 0, 0.0709], ["Se", "2a", 0.4381, 0, 0.7878], ["Se", "2a", 0.6731, 0, 0.5285], ["Se", "2a", 0.9295, 0, 0.3179]], "relaxed_in": "r²SCAN+rVV10", "starting_structure": "a calculated one from the Alexandria database"}, "values": {"sites": {"Cd1": {"Vzz_1e21_V_per_m2": -1.74, "asymmetry": 0.61}, "Cd2": {"Vzz_1e21_V_per_m2": -2.67, "asymmetry": 0.11}, "Zn1": {"Vzz_1e21_V_per_m2": 0.6, "asymmetry": 0.67, "Vzz_axis": "at 59° to its shortest bond (to Se)", "isotope": "67Zn", "quadrupole_coupling_size_MHz": 1.76, "highest_NQR_line_MHz": 0.491}, "Zn2": {"Vzz_1e21_V_per_m2": 0.94, "asymmetry": 0.56, "Vzz_axis": "at 54° to its shortest bond (to Se)", "isotope": "67Zn", "quadrupole_coupling_size_MHz": 2.77, "highest_NQR_line_MHz": 0.787}, "Se1": {"Vzz_1e21_V_per_m2": -2.21, "asymmetry": 0.84}, "Se2": {"Vzz_1e21_V_per_m2": -3.3, "asymmetry": 0.89}, "Se3": {"Vzz_1e21_V_per_m2": -3.36, "asymmetry": 0.27}, "Se4": {"Vzz_1e21_V_per_m2": -1.86, "asymmetry": 0.92}}}, "ground_state": {"method": "r²SCAN+rVV10", "program": "dft", "energy_above_hull_meV_per_atom": 10, "magnetic_order": "none"}, "notes_on_the_results": {"notes": ["Where the asymmetry is near 1, Vzz's sign and axis say little.", "The remaining notes are on the crystal's structure and ground state.", "Another structure of this formula, one built by analogy in space group I-42d, lies 5 meV per atom below the crystal."]}, "run_times": {"this_property": ["r²SCAN+rVV10 single point with electric field gradients (8 atoms, 200 k-points): 33 s on 4 vCPUs (AMD EPYC)."]}}